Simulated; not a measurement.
{"formula": "Cs2RbCr2Br7", "space_group": "I4/mmm", "property": "relaxed structure and formation energy", "method": {"name": "r²SCAN+U+rVV10 (U = 1 eV on Cr)", "program": "dft", "known_error": "On oxides and halides with a U in our tests, it missed measured formation enthalpies by 0.03 eV per atom and volumes by 2% on average. Its competing phases and elements may have used any of our builds. Put on one zero, their energies agreed within 0.13 meV per atom in nine of ten, but about one magnetic run in fifty ended in another state."}, "notes": ["A learned potential took the relaxation's first steps, and DFT finished it. No distortion of lower symmetry was looked for, except any that an order of spins or orbitals brings, so the crystal may be unstable against one.", "The hull is built from a list of measured and predicted phases of these elements, in the same method. Most of those were relaxed by a learned potential and then loosely by DFT, which in a few left the potential's cell as it was.", "The energies of the metals with a U, and of O₂, F₂ and Cl₂, each have a shift that is fitted to measured formation enthalpies.", "The states at the Fermi level are averaged over about 0.1 eV.", "A label such as Br1 counts that element's sites, in the structure's order.", "The formation energy is relative to bcc Cs, bcc Rb, Cr's fitted energy and solid Br₂.", "Our list of phases has no other structure of this formula, so none was compared.", "r²SCAN+U+rVV10 can choose the wrong magnetic order, or give one to a crystal that really has none."], "caution": "Some of these results are doubtful; see the notes after them.", "structure": {"cell": {"a": 5.286, "c": 27.85}, "sites": [["Cs", "4e", 0, 0, 0.1815], ["Rb", "2a", 0, 0, 0], ["Cr", "4e", 0, 0, 0.4054], ["Br", "2b", 0, 0, 0.5], ["Br", "4e", 0, 0, 0.3107], ["Br", "8g", 0, 0.5, 0.0913]], "relaxed_in": "r²SCAN+U+rVV10 (U = 1 eV on Cr)", "before_relaxation": {"source": "a calculated one from the Alexandria database", "space_group": "I4/mmm", "cell": {"a": 5.382, "c": 28.305}, "sites": [["Cs", "4e", 0, 0, 0.1806], ["Rb", "2a", 0, 0, 0], ["Cr", "4e", 0, 0, 0.4062], ["Br", "2b", 0, 0, 0.5], ["Br", "4e", 0, 0, 0.3136], ["Br", "8g", 0, 0.5, 0.0911]]}}, "values": {"formation_energy_eV_per_atom": -1.518, "energy_above_hull_meV_per_atom": 26, "band_gap_eV": 0.0, "states_at_fermi_level_per_eV_per_atom": 0.18, "unenhanced_sommerfeld_coefficient_mJ_per_K2_per_mol_of_atoms": 0.43, "density_g_per_cm3": 4.33, "volume_Å3_per_atom": 32.42, "magnetic_order": "ferromagnetic", "kind_of_order_is_decided_in_this_method": false, "net_moment_μB_per_formula_unit": 8.0, "dimensions_of_bonding": 3, "is_polar": false, "nearest_neighbours_Å": {"Cr–Br": 2.64, "Cs–Br": 3.6, "Rb–Br": 3.67}, "neighbours": {"Cs": "9 Br (1 at 3.60, 4 at 3.65 and 4 at 3.74 Å)", "Rb": "12 Br (8 at 3.67 and 4 at 3.74 Å) [RbBr₁₂ cuboctahedron]", "Cr": "6 Br at 2.64 Å [CrBr₆ octahedron]", "Br1": "2 Cr at 2.64 Å (180° apart) and 4 Rb at 3.74 Å", "Br2": "1 Cr at 2.64 Å and 5 Cs (1 at 3.60 and 4 at 3.74 Å)", "Br3": "2 Cr at 2.64 Å (176° apart), 2 Cs at 3.65 Å and 2 Rb at 3.67 Å"}, "lowest_mixture_of_other_formulas": [{"formula": "CsCrBr3", "space_group": "C2/c", "share_of_atoms": 0.833, "formation_energy_eV_per_atom": -1.456, "structure_is_from": "the Materials Project"}, {"formula": "RbBr", "space_group": "Pm-3m", "share_of_atoms": 0.167, "formation_energy_eV_per_atom": -1.985, "structure_is_from": "the Materials Project"}], "energy_above_that_mixture_meV_per_atom": 26}, "notes_on_the_results": {"notes": ["Through its 6 Br, Cr shares corners with 5 Cr (Cr–Br–Cr 176 to 180°). That count leaves out Cs and Rb.", "The RbBr in the mixture lies 3 meV per atom below its usual form, which is in space group Fm-3m (COD 9009737).", "The magnetic order is undecided, since the lowest states are too close to rank with confidence.", "The Cr ions lie on a symmetry axis and, by a rough count from the net moment, may have their d level partly filled, and no run started from a Jahn–Teller distortion that alternates from ion to ion. So r²SCAN+U+rVV10 could have missed a gap that needs such a distortion, or an order of the orbitals or charges.", "Occupations of the d shells' natural orbitals, out of 1 for each spin, with U = 1 eV on Cr: Cr, majority 0.99 × 3, 0.69, 0.66 and minority 0.12, 0.11, 0.04 × 3.", "The electrons with a U may settle in several states, and this is the lowest that a search found in this cell.", "The crystal comes out as a metal with its U, which suits insulators: a U favours moments, and an order of charges or orbitals that would open a gap can be missed."]}, "run_times": {"relaxation_and_ground_state": ["The learned potential PET-OMat, first guess at the structure, which DFT may not use (12 atoms): 11 s on 4 vCPUs (AMD EPYC).", "r²SCAN+U+rVV10 single point, 4 runs (12 atoms, 25 k-points, spin-polarised): from 18 s (light settings) to 31 s on 4 vCPUs (Intel Xeon), summing to 91 s.", "r²SCAN+U+rVV10 single point, 15 runs (spin-polarised): from 9 s (12 atoms, 100 k-points, light settings) to 3.4 min (48 atoms, 128 k-points, light settings) on 16 vCPUs (Intel Xeon), summing to 9.4 min.", "r²SCAN+U+rVV10 search for the lowest filling of the orbitals, 2 runs (12 atoms, 9 k-points, spin-polarised, light settings): 31 to 54 s each on 4 vCPUs.", "r²SCAN+U+rVV10 relaxation, 4 runs (spin-polarised): from 19 s (12 atoms, 100 k-points, 5 steps) to 2.9 min (48 atoms, 40 k-points, 7 steps) on 16 vCPUs (Intel Xeon), summing to 4.8 min.", "r²SCAN+U+rVV10 single point with band energies, 2 runs (12 atoms, 256 k-points, spin-polarised): 14 s (bands at 28 k-points) and 27 s (bands at 91 k-points) on 16 vCPUs (Intel Xeon).", "Together these used 4.2 vCPU-hours."]}}